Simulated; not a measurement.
{"formula": "K2CdBr2F2", "space_group": "I4/mmm", "property": "Bader charges", "method": {"name": "r²SCAN+rVV10, with Bader's analysis of the density", "program": "our DFT code", "known_error": "In our tests on over 100 crystals, our DFT code's and VASP's mean charges of an element differed by 0.01 e in the median, and by about 0.3 e at most, in perchlorates, where our DFT code's match a calculation with all the electrons."}, "notes": ["A Bader charge is not an oxidation state: in a salt it's usually smaller, and in an alloy it also counts how the atoms share the space.", "Our own script averages the atoms' charges, and gives any maximum of the density on a bond between two like atoms of a non-metal or metalloid to those atoms.", "The remaining notes are on the crystal's structure and ground state.", "The gap of a halide in r²SCAN+rVV10 is typically 25 to 35% too narrow, by our tests."], "values": {"mean_charges_e": {"K": 0.86, "Cd": 1.31, "Br": -0.7, "F": -0.82}, "mean_basin_volumes_Å3": {"K": 19.7, "Cd": 14.7, "Br": 38.8, "F": 15.1}}, "structure": {"cell": {"a": 4.521, "c": 15.849}, "sites": [["K", "4e", 0, 0, 0.3815], ["Cd", "2a", 0, 0, 0], ["Br", "4e", 0, 0, 0.1686], ["F", "4c", 0, 0.5, 0]], "relaxed_in": "r²SCAN+rVV10", "starting_structure": "a calculated one from the Alexandria database"}, "ground_state": {"method": "r²SCAN+rVV10", "program": "our DFT code", "energy_above_hull_meV_per_atom": 0, "magnetic_order": "none"}, "run_times": {"this_property": ["Our DFT code, r²SCAN+rVV10 single point with Bader charges (7 atoms, 243 k-points): 15 s on 4 vCPUs (Intel Xeon)."]}}